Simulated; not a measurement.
{"formula": "Li4Ca2MgSi2N6", "space_group": "C2/m", "property": "point defect", "of": {"defect": "Ca vacancy"}, "method": {"name": "HSE06 supercell at one k-point, with the atoms held where r²SCAN left them after a search in PBEsol, and corrected for its size", "program": "VASP 6.6.1, with our DFT code for the band gap and the permittivities, and pydefect 0.10.1 for the correction"}, "notes": ["Charges from +2 to −2 were calculated, in a supercell of 90 atoms whose images lie 9.8 Å apart. There, at one mean-value k-point, away from Γ, VASP relaxed 25 defect structures with PBEsol, and then, with r²SCAN, the best at each charge that the defect held. A relaxation stops, often at its first step in the second functional, once it is predicted to gain under 4 meV more in the first or 8 meV in the second, and that gain is counted. One that runs out of steps may have up to 50 meV left. The size correction (after Kumagai and Oba) uses a static permittivity of 10 to 31 by axis.", "The remaining notes are on the crystal's structure and ground state.", "The gap in r²SCAN is typically 20 to 30% too narrow, by our tests."], "caution": "Some of these results are doubtful; see the notes after them.", "values": {"stable_charges": null, "transition_levels": null}, "structure": {"cell": {"a": 5.876, "b": 9.774, "c": 5.597, "beta": 94.88}, "sites": [["Li", "8j", 0.1611, 0.1711, 0.6244], ["Ca", "4g", 0, 0.3221, 0], ["Mg", "2a", 0, 0, 0], ["Si", "4i", 0.3213, 0, 0.3674], ["N", "4i", 0.378, 0, 0.6873], ["N", "8j", 0.1776, 0.1442, 0.2521]], "relaxed_in": "r²SCAN", "starting_structure": "a calculated one from the Materials Project"}, "ground_state": {"method": "r²SCAN", "program": "our DFT code", "energy_above_hull_meV_per_atom": 0, "magnetic_order": "none"}, "notes_on_the_results": {"notes": ["VASP then ran HSE06 on five of the defect's structures and on the perfect cell, with the atoms held. Those are the states that were stable in r²SCAN or might become so, and the hybrid hasn't tested any other charge. The valence-band top is the perfect cell's highest level, moved by r²SCAN's step from its k-point to the true top, and the gap of 4.6 eV is HSE06's by our DFT code.", "Its levels in HSE06 aren't settled, since not every run finished soundly.", "Counting from the valence-band top, the study from r²SCAN's energies, in the same gap, has (+2/−2) at 0.69 eV.", "These further numbers aren't settled. By HSE06's own states, at +2, +1, −1 and −2, (+2/−2) lies 0.66 eV above the valence-band top."], "on_the_method": {"known_error": "This sort of defect wasn't checked systematically, but donors' levels deeper than 0.1 eV were 0.3 eV from measured ones on average, and anion vacancies' 0.5 eV."}}, "run_times": {"this_property": ["Our DFT code, r²SCAN single point (15 atoms, 60 k-points): 8 s on 4 vCPUs (AMD EPYC).", "Our DFT code, HSE06 single point with band energies (15 atoms, 36 k-points, bands at 5 k-points): 34 s on 16 vCPUs (AMD EPYC).", "Our DFT code, r²SCAN single point with band energies (15 atoms, 126 k-points, bands at 4 k-points): 12 s on 4 vCPUs (AMD EPYC).", "Our DFT code, r²SCAN DFPT Γ-point phonons, permittivity and Born charges with their ground state (15 atoms, 60 k-points, further k-points of its own for the field's response): 26 s on 16 vCPUs (AMD EPYC).", "Our DFT code, r²SCAN DFPT Γ-point phonons with their ground state (15 atoms, 240 k-points): 39 s on 16 vCPUs (AMD EPYC).", "pydefect, finite-size charge corrections, 30 runs: 2 to 9 s each on 4 vCPUs, summing to 85 s.", "Its runs, timed or not, include those on the perfect crystal, and the semilocal search for the defect's structures."]}}